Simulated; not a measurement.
{"formula": "In2SiF6", "space_group": "Fm-3m", "property": "effective masses", "method": {"name": "r²SCAN without spin–orbit coupling or phonons, as the bare bands' conductivity masses, averaged over each edge's carriers at 300 K", "program": "The DFT code and BoltzTraP2 26.3.1", "known_error": "We have no test on bands as narrow as its holes', whose masses depend strongly on the functional, and whose real carriers often hop as small polarons, while in our tests the electrons' masses of 12 semiconductors were 8% off HSE06's."}, "notes": ["The distance to the next band is the least at one k-point, among the states within 0.1 eV of the edge.", "Spin–orbit coupling on its heavy atoms can change the masses markedly.", "The remaining notes are on the crystal's structure and ground state.", "The gap of a halide in r²SCAN is typically 25 to 35% too narrow, by our tests."], "caution": "The crystal's structure or ground state is in some doubt; see the notes after the results.", "values": {"electron_mass_mₑ": 0.54, "electron_density_of_states_mass_mₑ": 1.3, "effective_density_of_conduction_states_at_300_K_per_cm3": 3.8e+19, "conduction_bottom_at": "X", "distance_to_the_next_conduction_band_eV": 0.93, "hole_mass_mₑ": 4.1, "hole_density_of_states_mass_mₑ": 19, "effective_density_of_valence_states_at_300_K_per_cm3": 2e+21, "valence_top_at": "X", "distance_to_the_next_valence_band_eV": 0.0}, "structure": {"cell": {"a": 8.439}, "sites": [["In", "8c", 0.25, 0.25, 0.25], ["Si", "4a", 0, 0, 0], ["F", "24e", 0.2014, 0, 0]], "relaxed_in": "r²SCAN", "starting_structure": "a calculated one, made by putting other elements into a structure from the Materials Project or the Crystallography Open Database and relaxing it with the learned potential PET-OMat"}, "ground_state": {"method": "r²SCAN", "program": "dft", "energy_above_hull_meV_per_atom": 23, "magnetic_order": "none"}, "notes_on_the_results": {"notes": ["The remaining notes are on the crystal's structure and ground state.", "The crystal lies 23 meV per atom above another structure of this formula, one built by analogy with a form of In₂TiF₆, in space group Fmmm."]}, "run_times": {"this_property": ["r²SCAN single point with band energies, 4 runs (9 atoms, 4×4×4 k-mesh): from 8 s (bands at 20 k-points) to 15 s (bands at 171 k-points) on 4 vCPUs (AMD EPYC), summing to 41 s.", "r²SCAN single point with band energies, 2 runs (9 atoms, 4×4×4 k-mesh, bands at 320 k-points): 7 to 10 s each on 16 vCPUs (AMD EPYC).", "BoltzTraP2, band interpolation and Boltzmann transport (9 atoms, 3 bands, 377 irreducible k-points): 15 s on 4 vCPUs (AMD EPYC).", "Together these used 8.3 vCPU-minutes."]}}